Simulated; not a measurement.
{"title": "The resistivity that dilute Pt adds to TiSi2 (C49)", "method": "Plane-wave PAW DFT in our DFT code, at 570 eV with a Fermi–Dirac smearing of 0.1 eV. In a small cell of 72 sites, r²SCAN relaxed each defect from one or more shaken starts with no symmetry, and the lowest end was searched for lower electronic and magnetic states in each functional but LAK, which is run without spin, and only where r²SCAN finds no moment. A moment that gains under 0.01 eV is dropped. That form, and up to two within 0.2 eV of it, were then relaxed with their symmetry held in a large cell of 216 sites at the crystal's own lattice, which chose between them. The resistivity is that of a lone defect in the infinite metal, to all orders in the large cell's self-consistent potential (on 3×3×3 k-points), and is averaged over its equivalent sites and orientations. One at.% is one defect for each 100 of the crystal's atoms. PBEsol, RPBE and LAK take the same structure, scaled to their own volume of the crystal. It's the cold, dilute limit, with no phonons, clusters or Kondo effect, and with no spin–orbit coupling unless that is named.", "our tests": "In our r²SCAN tests on about ten symmetric defects in six good metals, a denser mesh or a smearing of 0.04 eV changed the resistivity by at most 2%, and a cell of half the size by at most 4% (or 5% for one very weak scatterer). On 28 impurities' places, about twice as many fresh starts of the same kinds found nothing lower by more than about 0.01 eV, but other kinds of start often did. The functionals' spread is no bound on the error. Where H, B, C, N, O, F, P, S, Cl or Ar stands for a host atom, it was also searched from farther off that site. That found a lower form or pair at about one site in five, as their records say. Other guests had that search only in a few roomy hosts. About 600 of the searched sites also had a wider search in VASP, which led to a still lower form or pair at about 4% of them, so some of the rest probably have one too.", "lab check": "This method passed its lab check on elemental metals. The main method differed from the measured residual resistivities of 67 solutes and vacancies, in 12 elemental metals, by 30% on average, where our limit for passing is 35%. The 6 vacancies were off by a factor of 1.6 on average (5 too high), and the 12 solutes in cobalt by a factor of 1.6 on average (11 too low). The worst was a magnetic solute, too low by a factor of 4.9 in r²SCAN, but within a quarter in three other functionals. The main method differed from 6 less certain values, among them Ru's only two, by a factor of 2.3 on average. We found no measurement for Rh, Ir or a compound.", "host": {"formula": "TiSi2", "structure": "C49", "space group": "Cmcm (63)", "a, b and c in r²SCAN, Å": [3.528, 13.514, 3.565]}, "defects": [{"defect": "Pt bound to a vacancy on the Ti site", "the added resistivity in the dilute limit, in µΩ·cm per at.%, as a mean over directions": {"r²SCAN": 117.0, "PBEsol": 110.0, "RPBE": 120.0, "LAK": 119.0}, "the methods' range, as % of their mean": 9, "that resistivity along each axis, in r²SCAN": {"a": 88.6, "b": 200.0, "c": 62.0}, "that resistivity from the small cell, in r²SCAN": {"relaxed": 120.0, "with the host's atoms left on their sites": 117.0, "relaxed, with spin–orbit coupling": 120.0}, "the relaxed defect, in r²SCAN": {"nearest atoms' distances from it, Å (and those of their sites in the perfect crystal)": ["1 Si at 2.30 (1.99)", "1 Si at 2.35 (2.21)", "1 Si at 2.40 (2.23)", "1 Si at 2.53 (2.59)", "1 Si at 2.59 (2.60)", "1 Si at 2.73 (2.80)", "1 Si at 2.86 (2.97)"], "largest move of a host atom, Å": 0.32, "distance from the site's middle, Å": 0.75, "swelling of the crystal at a fixed number of sites, Å³, from the stress": 7.6, "Bader charge, e": -1.62, "host atoms' median Bader charges, e": {"Ti": 1.25}}, "search": {"starts": 1}}, {"defect": "Pt on the Si site 4c (number 1)", "the added resistivity in the dilute limit, in µΩ·cm per at.%, as a mean over directions": {"r²SCAN": 55.9, "PBEsol": 52.7, "RPBE": 57.9, "LAK": 57.0}, "the methods' range, as % of their mean": 9, "that resistivity along each axis, in r²SCAN": {"a": 43.2, "b": 89.1, "c": 35.3}, "that resistivity from the small cell, in r²SCAN": {"relaxed": 59.3, "with the host's atoms left on their sites": 62.4, "relaxed, with spin–orbit coupling": 60.4}, "the relaxed defect, in r²SCAN": {"nearest atoms' distances from it, Å (and those of their sites in the perfect crystal)": ["2 Si at 2.34 (2.41)", "4 Ti at 2.68 (2.57)", "2 Ti at 2.89 (2.84)"], "largest move of a host atom, Å": 0.11, "swelling of the crystal at a fixed number of sites, Å³, from the stress": 6.7, "Bader charge, e": -1.85, "host atoms' median Bader charges, e": {"Ti": 1.25}}, "search": {"starts": 1}}, {"defect": "Pt on the Si site 4c (number 2)", "the added resistivity in the dilute limit, in µΩ·cm per at.%, as a mean over directions": {"r²SCAN": 59.4, "PBEsol": 56.0, "RPBE": 62.6, "LAK": 60.7}, "the methods' range, as % of their mean": 11, "that resistivity along each axis, in r²SCAN": {"a": 32.4, "b": 115.0, "c": 30.7}, "that resistivity from the small cell, in r²SCAN": {"relaxed": 62.1, "with the host's atoms left on their sites": 80.5, "relaxed, with spin–orbit coupling": 63.2}, "the relaxed defect, in r²SCAN": {"nearest atoms' distances from it, Å (and those of their sites in the perfect crystal)": ["4 Si at 2.47 (2.51)", "2 Ti at 2.74 (2.62)", "2 Ti at 2.79 (2.70)", "2 Si at 2.95 (3.08)"], "largest move of a host atom, Å": 0.14, "distance from the site's middle, Å": 0.06, "swelling of the crystal at a fixed number of sites, Å³, from the stress": 2.8, "Bader charge, e": -1.51, "host atoms' median Bader charges, e": {"Ti": 1.25}}, "search": {"starts": 1}}], "where it sits": {"about": "Each place's energy over the lowest one's, in eV, with any host atom that it replaces returned to the crystal. Vibrations are left out, and this doesn't say how much dissolves. The energies depend on the host's chemical potentials, and are given at the two outer bounds, where one of its own point defects costs nothing. A compound that forms a second phase first can stop an eV or more short of either. A functional is left out if those defects lack it, or if in it they would form by themselves. A place that is lowest at both bounds is lowest at any composition, and otherwise these don't settle it.", "at the bound that is rich in Ti": {"bound to a vacancy on the Ti site": {"r²SCAN": 3.84, "PBEsol": 3.95, "RPBE": 3.54}, "on the Si site 4c (number 1)": {"r²SCAN": 0.7, "PBEsol": 0.8, "RPBE": 0.64}, "on the Si site 4c (number 2)": {"r²SCAN": 0.0, "PBEsol": 0.0, "RPBE": 0.0}}, "at the bound that is rich in Si": {"bound to a vacancy on the Ti site": {"r²SCAN": 0.19, "PBEsol": 0.16, "RPBE": 0.26}, "on the Si site 4c (number 1)": {"r²SCAN": 0.7, "PBEsol": 0.8, "RPBE": 0.64}, "on the Si site 4c (number 2)": {"r²SCAN": 0.0, "PBEsol": 0.0, "RPBE": 0.0}}, "halfway between those": {"bound to a vacancy on the Ti site": {"r²SCAN": 2.01, "PBEsol": 2.06, "RPBE": 1.9}, "on the Si site 4c (number 1)": {"r²SCAN": 0.7, "PBEsol": 0.8, "RPBE": 0.64}, "on the Si site 4c (number 2)": {"r²SCAN": 0.0, "PBEsol": 0.0, "RPBE": 0.0}}}, "series": ["The resistivity of Pt in place of an atom in conductors for wiring", "The resistivity of foreign atoms on the Ti site of TiSi2 (C49)", "The resistivity of foreign atoms on the Si site 4c (number 1) of TiSi2 (C49)", "The resistivity of foreign atoms on the Si site 4c (number 2) of TiSi2 (C49)"], "structures, in r²SCAN": {"crystal": {"primitive vectors, Å": [[3.5275, 0.0, 0.0], [0.0, 0.0, 3.5654], [1.7638, -6.7569, 0.0]], "atoms, Å": ["Ti 1.7638 -5.3624 2.6741", "Ti 3.5275 -1.3945 0.8914", "Si 1.7638 -0.7882 2.6741", "Si 3.5275 -5.9687 0.8914", "Si 3.5275 -3.374 2.6741", "Si 1.7638 -3.3829 0.8914"], "supercell, in primitive vectors": [[-3, -3, 0], [3, -3, 0], [2, 0, 2]]}, "Pt bound to a vacancy on the Ti site": {"place in the crystal, Å": [1.764, -5.362, 2.674], "nearest atoms, from there": ["Pt 0.257 0.441 0.549", "Si 1.64 -0.573 -1.741", "Si -1.732 -0.587 1.729", "Si -1.702 -0.57 -1.771", "Si 0.003 1.88 -1.757", "Si -1.764 1.974 0.021", "Si 1.852 -0.692 1.844", "Si -1.765 -2.168 -0.043", "Si 1.744 -2.201 -0.03", "Si 1.879 2.135 0.028", "Si 0.016 2.219 1.995", "Ti -0.003 -2.802 1.777", "Ti -0.01 -2.81 -1.821", "Ti 3.526 0.011 -0.001", "Ti -3.544 -0.012 -0.02", "Ti 0.018 0.021 3.6", "Ti -0.012 -0.006 -3.606", "Si -3.518 1.962 -1.783", "Si -3.529 1.972 1.781", "Si 3.525 1.969 -1.792", "Si -1.763 1.981 -3.573", "Si 1.761 1.982 -3.576", "Si 3.554 1.986 1.806", "Si -1.788 1.994 3.595", "Si -1.757 -2.146 3.545", "Si 1.806 2.002 3.613", "Si 1.768 -2.154 -3.561"]}, "Pt on the Si site 4c (number 1)": {"place in the crystal, Å": [1.764, -0.788, 2.674], "nearest atoms, from there": ["Pt 0 -0.04 0", "Si 0 1.502 -1.762", "Si 0 1.502 1.762", "Ti 1.835 -0.616 1.869", "Ti 1.835 -0.616 -1.869", "Ti -1.835 -0.616 -1.869", "Ti -1.835 -0.616 1.869", "Ti -1.813 2.212 0", "Ti 1.813 2.212 0", "Si 1.746 -2.516 0", "Si -1.746 -2.516 0", "Si 0 -2.542 1.771", "Si 0 -2.542 -1.771", "Si 3.506 -0.005 0", "Si -3.506 -0.005 0", "Si 0 0.001 3.585", "Si 0 0.001 -3.585", "Si 0 4.136 0", "Si 3.535 1.565 -1.79", "Si 3.535 1.565 1.79", "Si -3.535 1.565 1.79", "Si -3.535 1.565 -1.79", "Ti -1.763 2.178 3.566", "Ti 1.763 2.178 -3.566", "Ti 1.763 2.178 3.566", "Ti -1.763 2.178 -3.566", "Ti 0 -4.559 0"]}, "Pt on the Si site 4c (number 2)": {"place in the crystal, Å": [3.528, -3.374, 2.674], "nearest atoms, from there": ["Pt 0 0.059 0", "Si 1.735 -0.012 -1.756", "Si 1.735 -0.012 1.756", "Si -1.735 -0.012 1.756", "Si -1.735 -0.012 -1.756", "Ti 1.828 -2.045 0", "Ti -1.828 -2.045 0", "Ti 0 2.043 1.89", "Ti 0 2.043 -1.89", "Si 1.707 2.463 0", "Si -1.707 2.463 0", "Si 0 -2.499 1.768", "Si 0 -2.499 -1.768", "Si 3.526 -0.009 0", "Si -3.526 -0.009 0", "Si 0 0.005 3.575", "Si 0 0.005 -3.575", "Si 0 -4.109 0", "Ti 3.535 1.98 -1.785", "Ti 3.535 1.98 1.785", "Ti -3.535 1.98 -1.785", "Ti -3.535 1.98 1.785", "Ti 1.77 -1.993 3.579", "Ti -1.77 -1.993 3.579", "Ti -1.77 -1.993 -3.579", "Ti 1.77 -1.993 -3.579"]}}, "run_times": ["r²SCAN relaxation of the perfect crystal in our DFT code (6 atoms): 19 s on 8 vCPUs (AMD EPYC).", "r²SCAN relaxations from several starts, without symmetry, in our DFT code, 3 runs (72 atoms): 367 to 905 s each on 16 vCPUs (AMD EPYC, Intel Xeon, Intel Xeon 6975P-C).", "r²SCAN search for lower electronic states in our DFT code, 3 runs (72 atoms): 532 to 945 s each on 16 vCPUs (Intel Xeon, Intel Xeon 6975P-C, Intel Xeon Platinum 8488C).", "PBEsol stresses of the perfect crystal, for its volume, in our DFT code (6 atoms): 44 s on 8 vCPUs (AMD EPYC).", "PBEsol search for lower electronic states in our DFT code, 3 runs (72 atoms): 128 to 418 s each on 16 vCPUs (AMD EPYC, Intel Xeon 6975P-C).", "RPBE stresses of the perfect crystal, for its volume, in our DFT code (6 atoms): 44 s on 8 vCPUs (AMD EPYC).", "RPBE search for lower electronic states in our DFT code, 3 runs (72 atoms): 194 to 435 s each on 16 vCPUs (AMD EPYC, Intel Xeon).", "r²SCAN relaxation in our DFT code, in which at least one calculation stopped for want of memory: 191 s on 16 vCPUs (AMD EPYC).", "r²SCAN relaxation in our DFT code (216 atoms): 39 s on one H100.", "r²SCAN residual resistivity in our DFT code, 9 runs (72 to 216 atoms): 271 to 889 s each on 16 vCPUs (AMD EPYC, Intel Xeon, Intel Xeon 6975P-C).", "PBEsol residual resistivity in our DFT code, 3 runs (216 atoms): 759 to 1,469 s each on 16 vCPUs (Intel Xeon, Intel Xeon 6975P-C).", "RPBE residual resistivity in our DFT code, 3 runs (216 atoms): 772 to 972 s each on 16 vCPUs (Intel Xeon, Intel Xeon 6975P-C).", "LAK stresses of the perfect crystal, for its volume, in our DFT code (6 atoms): 48 s on 8 vCPUs (AMD EPYC).", "LAK residual resistivity in our DFT code, in which at least one calculation stopped for want of memory: 897 s on 16 vCPUs (Intel Xeon).", "LAK residual resistivity in our DFT code (216 atoms): 36 s on one H100.", "r²SCAN+SOC residual resistivity in our DFT code, in which at least one calculation stopped for want of memory: 320 s on 16 vCPUs (Intel Xeon).", "r²SCAN+SOC residual resistivity in our DFT code (72 atoms): 118 s on one H100.", "r²SCAN single point on the perfect supercell in our DFT code, 2 runs (72 to 216 atoms): 15 to 43 s each on 16 vCPUs (AMD EPYC).", "PBEsol single point on the perfect supercell in our DFT code (216 atoms): 36 s on 16 vCPUs (AMD EPYC).", "RPBE single point on the perfect supercell in our DFT code (216 atoms): 34 s on 16 vCPUs (AMD EPYC).", "r²SCAN stresses of the perfect crystal, for its volume, in our DFT code (6 atoms): 57 s on 8 vCPUs (AMD EPYC).", "r²SCAN relaxation in our DFT code, 2 runs (216 atoms): 222 to 262 s each on 16 vCPUs (AMD EPYC).", "LAK residual resistivity in our DFT code, 2 runs (216 atoms): 793 to 884 s each on 16 vCPUs (AMD EPYC 9755, Intel Xeon 6975P-C).", "r²SCAN+SOC residual resistivity in our DFT code, 2 runs (72 atoms): 1,637 to 3,216 s each on 16 vCPUs (Intel Xeon)."]}